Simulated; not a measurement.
{"formula": "CdVO3", "space_group": "Pnma", "property": "electric field gradients and quadrupole couplings", "method": {"name": "r²SCAN+U (U = 1 eV on V)", "program": "dft", "known_error": "In our tests on 74 crystals, none a known magnet or with a U, 83 quadrupole couplings lay typically 10% from the measured ones, but small ones can be far off, and in four salts with nearly degenerate d orbitals Fe's Mössbauer splittings were mostly 1.6 to 3 times too large."}, "notes": ["The gradients are for atoms at rest. Vzz is the tensor's principal value of largest size. A coupling is the size of eQVzz/h, for the isotope's tabulated quadrupole moment Q (Stone, IAEA, INDC(NDS)-0833, 2021). A site's number counts its element's sites in the structure's order.", "The gradients are those of the magnetic state, whose order, uneven filling of the orbitals or slight distortion can give a site a gradient or an asymmetry that the structure's symmetry forbids. Where it makes a site's atoms differ, the largest is given. An NQR line leaves out the hyperfine field of that order, which would split it.", "The remaining notes are on the crystal's structure and ground state.", "r²SCAN+U can choose the wrong magnetic order, or give one to a crystal that really has none.", "A U can give moments to a compound with one d electron that really has none, as it does the metal SrVO₃, and VO₂, whose ions really pair."], "caution": "Some of these results are doubtful; see the notes after them.", "structure": {"cell": {"a": 14.31, "b": 3.574, "c": 5.254}, "sites": [["Cd", "4c", 0.1802, 0.25, 0.127], ["V", "4c", 0.4186, 0.25, 0.0807], ["O", "4c", 0.056, 0.25, 0.4556], ["O", "4c", 0.3071, 0.25, 0.8874], ["O", "4c", 0.3889, 0.25, 0.3878]], "relaxed_in": "r²SCAN+U (U = 1 eV on V)", "starting_structure": "a measured one from the Crystallography Open Database"}, "values": {"sites": {"Cd": {"Vzz_1e21_V_per_m2": 10.1, "asymmetry": 0.03}, "V": {"Vzz_1e21_V_per_m2": 9.14, "asymmetry": 0.43, "Vzz_axis": "towards a neighbouring O", "isotope": "51V", "quadrupole_coupling_size_MHz": 11.5, "highest_NQR_line_MHz": 2.42}, "O1": {"Vzz_1e21_V_per_m2": -2.15, "asymmetry": 0.83, "isotope": "17O", "quadrupole_coupling_size_MHz": 1.33, "highest_NQR_line_MHz": 0.362}, "O2": {"Vzz_1e21_V_per_m2": -2.53, "asymmetry": 0.49, "isotope": "17O", "quadrupole_coupling_size_MHz": 1.57, "highest_NQR_line_MHz": 0.45}, "O3": {"Vzz_1e21_V_per_m2": -2.33, "asymmetry": 0.55, "isotope": "17O", "quadrupole_coupling_size_MHz": 1.44, "highest_NQR_line_MHz": 0.41}}}, "ground_state": {"method": "r²SCAN+U", "program": "dft", "energy_above_hull_meV_per_atom": 0, "magnetic_order": "ferromagnetic"}, "notes_on_the_results": {"notes": ["By Löwdin's projections, V's d orbitals hold 3.25 electrons, and dxy + dx²−y² − (dxz + dyz)/2 − dz² is +0.45, with z along the axis of Vzz. These counts move charge from anions to cations, so they compare only between sites with like neighbours, and to about 0.03 electron. A positive imbalance makes Vzz more positive, but uneven p orbitals, which aren't counted, often outweigh it.", "Where the asymmetry is near 1, Vzz's sign and axis say little.", "The remaining notes are on the crystal's structure and ground state.", "The electrons with a U may settle in several states, and this is the lowest that a search found in this cell."]}, "run_times": {"this_property": ["r²SCAN+U single point with electric field gradients (20 atoms, 140 k-points, spin-polarised): 17 s on 16 vCPUs (AMD EPYC).", "r²SCAN+U single point (20 atoms, 140 k-points, spin-polarised): 27 s on 16 vCPUs (AMD EPYC).", "Together these used 12 vCPU-minutes."]}}